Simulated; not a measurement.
{"formula": "BaSn2S5", "space_group": "Pccn", "property": "electronic permittivity and Born charges", "method": {"name": "HSE06 perturbation theory, with the ions held, on the structure from r²SCAN+rVV10", "program": "dft", "known_error": "In our tests of HSE06 on 19 crystals without moments, the electronic permittivity was typically 2% from the measured one, and at worst 35% too low."}, "notes": ["Those differ slightly, which adds to the error of any difference between the runs, and can by itself fail a check.", "The indices and the reflectance, at normal incidence, hold well below the gap and above the vibrations, and the polarisability is by Clausius and Mossotti's relation. A single permittivity is a mean over directions, and the single index and the reflectance follow from the mean electronic permittivity. The principal indices are listed lowest first, and the birefringence is their spread.", "Tensors have x along a and y in the plane of a and b, and a Born tensor is that of the atom at its site's listed position, with a row for each direction of the field. An element's sites are numbered in the structure's order.", "The structure's stability wasn't tested in HSE06.", "The values leave out spin–orbit coupling.", "The remaining notes are on the crystal's structure and ground state.", "The gap in r²SCAN+rVV10 is typically 20 to 30% too narrow, by our tests."], "values": {"electronic_permittivity": 5.91, "refractive_index": 2.43, "principal_refractive_indices": [2.303, 2.46, 2.523], "birefringence": 0.22, "reflectance_below_the_gap": 0.174, "electronic_polarisability_Å3_per_formula_unit": 30.0, "electronic_permittivity_tensor": [[6.37, 0, 0], [0, 6.05, 0], [0, 0, 5.3]], "born_charges_e": [{"site": "Ba", "mean": 2.86, "tensor": [[2.75, 0.2, 0], [0.12, 2.73, 0], [0, 0, 3.1]]}, {"site": "Sn", "mean": 3.65, "tensor": [[4.78, 0.26, 0.3], [0.23, 3.6, -0.6], [0.27, -0.02, 2.57]]}, {"site": "S1", "mean": -1.96, "tensor": [[-1.81, -0.04, 0], [-0.11, -2.96, 0], [0, 0, -1.11]]}, {"site": "S2", "mean": -2.1, "tensor": [[-2.68, -0.19, 0.07], [-0.27, -1.75, -0.16], [-0.08, -0.07, -1.88]]}, {"site": "S3", "mean": -1.99, "tensor": [[-2.56, 0.09, 0.44], [0.07, -1.73, 0.07], [0.31, 0.17, -1.69]]}]}, "structure": {"cell": {"a": 6.673, "b": 10.693, "c": 11.352}, "sites": [["Ba", "4c", 0.25, 0.25, 0.1979], ["Sn", "8e", 0.2463, 0.5597, 0.4716], ["S", "4d", 0.25, 0.75, 0.3438], ["S", "8e", 0.0499, 0.5287, 0.6505], ["S", "8e", 0.0708, 0.1357, 0.4364]], "relaxed_in": "r²SCAN+rVV10", "starting_structure": "a measured one from the Crystallography Open Database"}, "ground_state": {"method": "r²SCAN+rVV10", "program": "dft", "energy_above_hull_meV_per_atom": 6, "magnetic_order": "none"}, "notes_on_the_results": {"notes": ["The field's first k-mesh was too coarse, so HSE06's response is from a finer one."]}, "run_times": {"this_property": ["HSE06 single point (32 atoms, 8 k-points): 44 s on 16 vCPUs (AMD EPYC).", "HSE06 DFPT permittivity and Born charges with their ground state (32 atoms, 8 k-points): 40 min on 32 vCPUs (AMD EPYC).", "r²SCAN DFPT permittivity and Born charges with their ground state (32 atoms, 8 k-points): 3.4 min on 16 vCPUs (AMD EPYC).", "r²SCAN DFPT permittivity and Born charges with their ground state (32 atoms, 24 k-points, further k-points of its own for the field's response): 65 s on 16 vCPUs (AMD EPYC).", "HSE06 DFPT permittivity and Born charges with their ground state (32 atoms, 45 k-points, further k-points of its own for the field's response): 6.8 min on 32 vCPUs (AMD EPYC).", "Together these used 26 vCPU-hours."]}}